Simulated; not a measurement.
{"formula": "AgZn", "space_group": "Cmcm", "property": "optical response and colour of a metal", "method": {"name": "r²SCAN", "program": "dft", "known_error": "In our tests on 21 metals, its reflectance near 633 nm missed the measured one by 4 percentage points in the median, but by 19 to 28 in copper, TiN and AuAl₂, and in an earlier test by 38 in VN."}, "notes": ["The spectrum is that of independent particles, without local fields or spin–orbit coupling. The free electrons' damping isn't calculated, but taken as 0.1 eV. The transitions between bands are smeared by 0.1 eV, and their lifetimes, which would smooth peaks and dips, are left out.", "A reflectance is a flat surface's at normal incidence, and the colour is that of its mirror reflection in daylight. They and ε are means over polarisations. The film is free-standing and has that mean ε, and the sunlight is AM1.5G. The sphere is far smaller than the wavelength, and a value for a range is a mean over photon energy. The dip is the lowest clear local minimum from 390 to 750 nm, and its place is only rough.", "r²SCAN puts the filled d bands of Ag too high, so any transitions from them begin too low, in a true metal by some tenths of an eV.", "The lowest plasmon is taken as the first energy at which ε₁ rises through zero with an ε₂ under 2, or under 5 if that zero is sharp. The strongest peak of energy loss can lie far higher. Over 8 eV ε₁ often grazes zero, so the plasmon can be many eV wide, and another zero could have counted. Its energy hasn't been tested against measurement."], "values": {"unscreened_plasma_energy_of_free_electrons_eV": 8.72, "least_unscreened_plasma_energy_over_polarisations_eV": 7.84, "polarisation_of_plasmon_and_onset": "along c", "lowest_plasmon_eV": 9.41, "interband_onset_eV": null, "reflectance_percent": {"450 nm": 61, "550 nm": 70, "633 nm": 75, "650 nm": 76}, "permittivity_at_633_nm": {"ε1": -14, "ε2": 11}, "dip_in_reflectance": {"wavelength_nm": 490, "reflectance_percent": 60}, "interband_ε2": {"0.5 eV": 18, "0.75 eV": 9.1, "1 eV": 13, "1.25 eV": 15, "1.5 eV": 12, "2 eV": 11, "3 eV": 11, "5 eV": 3.2}, "plasmonic_quality_−ε1/ε2_at_633_nm": 1.2, "colour_CIELAB": {"L*": 86, "a*": 3, "b*": 7, "C*": 8}, "sunlight_absorbed_by_an_opaque_piece_percent": 22, "daylight_through_a_10_nm_film_percent": 32, "width_of_hyperbolic_range_eV": 0.0, "absorption_of_a_small_sphere_in_water_um2_per_um3": {"400 to 700 nm": 18, "700 to 1350 nm": 2.5}, "mean_interband_ε2_from_800_to_2500_nm": 13}, "structure": {"cell": {"a": 2.836, "b": 10.332, "c": 4.264}, "sites": [["Ag", "4c", 0, 0.1703, 0.25], ["Zn", "4c", 0, 0.4306, 0.25]], "relaxed_in": "r²SCAN", "starting_structure": "a calculated one from the Alexandria database"}, "ground_state": {"method": "r²SCAN", "program": "dft", "energy_above_hull_meV_per_atom": 13, "magnetic_order": "none"}, "notes_on_the_results": {"notes": ["The free electrons' plasma energy is 8.72 eV (7.8 along a, 9.0 along b and 9.2 along c). The plasmon is given for light polarised along c, where the crystal conducts best. That polarisation's ε₁ first rises through zero at 7.39 eV, but with an ε₂ of 2.1 that is too damped to count as a plasmon. With such a loss a zero counts only if its width is under a fifth of its energy, and this one's width is 3.04 eV. The lowest zero that is sharp, or has little loss, is the plasmon at 9.41 eV.", "Up to 8 eV, the mean ε₂ of the transitions between bands has a local peak of 16 at 1.2 eV. For light polarised along c, the ε₂ of the transitions between bands is already over 1 at 0.3 eV, the lowest energy that is looked at, so no onset is given. A clear window, in which it stays under 1 just above the plasmon, is looked for only where the plasmon lies under 5 eV.", "At 633 nm, by axis, ε is −9.5 + 18i along a, −14 + 7.8i along b and −18 + 9.0i along c. Depending on the polarisation, it reflects 64% along a, 79% along b and 82% along c, a contrast of 18 points.", "The absorption of a small sphere of it in water has no strong, clear peak between 0.5 and 5 eV, but rises to 156 μm² per μm³ by 5 eV. The sphere's plasmon needs ε₁ near −3.5 and a small ε₂.", "From 7.40 eV to 7.95 eV, ε₁ is negative for one polarisation and positive for another. But to count as hyperbolic it has to be larger in size than ε₂ in both, and no such range is 0.05 eV wide. Within that stretch it comes nearest at 7.59 eV, where ε is −0.15 + 2.3i along a, −0.19 + 2.1i along b and 0.21 + 2.3i along c.", "The remaining notes are on the crystal's structure and ground state.", "The crystal's relaxation began in space group P2_1/m with 4 atoms in the primitive cell, and ended within 0.03 Å of the higher symmetry of space group Cmcm."]}, "run_times": {"this_property": ["r²SCAN single point with independent-particle optics (4 atoms, 900 k-points, 450-point k-mesh for the optics, 52 bands, k·p interpolation between the k-points): 44 s on 4 vCPUs (AMD EPYC)."]}}